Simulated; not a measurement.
{"formula": "NaCdZn2F7", "space_group": "Imma", "property": "refractive index and optical absorption", "method": {"name": "r²SCAN by independent particles, moved to HSE06's gap, without excitons, local fields, phonons or spin–orbit coupling", "program": "dft", "known_error": "In our tests on 54 crystals with direct gaps over 1.2 eV, it missed the refractive index measured below the gap by 3% on average, while Abbe numbers were about a quarter too high, and absorption near the edge was often only half the measured."}, "notes": ["The onsets rest on HSE06's gap, which is too narrow in such halides, and leave out excitons, which lower a real edge and so take back part of that error. In our tests on five, that gap lay from 1.5 eV under the measured edge of absorption to 0.3 above it.", "The remaining notes are on the crystal's structure and ground state.", "The gap of a halide in r²SCAN is typically 25 to 35% too narrow, by our tests."], "structure": {"cell": {"a": 7.209, "b": 7.341, "c": 10.315}, "sites": [["Na", "4c", 0.25, 0.25, 0.25], ["Cd", "4a", 0, 0, 0], ["Zn", "4b", 0, 0, 0.5], ["Zn", "4d", 0.25, 0.25, 0.75], ["F", "4e", 0, 0.25, 0.1158], ["F", "4e", 0, 0.25, 0.4234], ["F", "4e", 0, 0.25, 0.8361], ["F", "16j", 0.2159, 0.0442, 0.6227]], "relaxed_in": "r²SCAN", "starting_structure": "a calculated one from the Materials Project"}, "values": {"refractive_index_at_long_wavelengths": 1.49, "electronic_permittivity": 2.21, "refractive_index_at_589_nm": 1.5, "refractive_index_at_589_nm_by_polarisation": {"along a": 1.5, "along b": 1.5, "along c": 1.49}, "birefringence_at_long_wavelengths": 0.004, "birefringence_at_589_nm": 0.004, "abbe_number": 78, "onset_of_direct_absorption_at_1_per_μm_eV": 6.57, "onset_above_band_gap_eV": 1.47, "onset_of_direct_absorption_at_10_per_μm_eV": 7.28, "direct_absorption_at_589_nm_per_μm": 0, "efficiency_of_an_ideal_solar_cell_0.5_μm_thick_by_direct_absorption_percent": 0.0}, "ground_state": {"method": "r²SCAN", "program": "dft", "energy_above_hull_meV_per_atom": 13, "magnetic_order": "none"}, "notes_on_the_results": {"notes": ["Every transition is moved up by 1.75 eV, which makes the least direct gap 5.10 eV, as in HSE06. That is also its band gap.", "The transition across r²SCAN's least direct gap, at Γ, is forbidden or nearly so: its Kane energy 2|p|²/m is under 0.01 eV. The first transition at that point whose mean Kane energy is 1 eV or more lies 1.89 eV higher.", "Direct absorption that is under 1 per μm, but can still matter in a thick piece, begins at the least direct gap of 5.10 eV.", "The polarisations' onsets lie close together: their spread, from where one reaches 1 per μm to where all do, is 0.06 eV.", "Up to 12 eV, the mean ε₂, smoothed by 0.1 eV, has a peak of 1.2 at 10.2 eV."]}, "run_times": {"this_property": ["HSE06 single point with band energies (22 atoms, 3×3×3 k-mesh, bands at 3 k-points): 14 s on 16 vCPUs (AMD EPYC).", "r²SCAN single point with independent-particle optics (22 atoms, 72 k-points, 36-point k-mesh for the optics, 164 bands, k·p interpolation between the k-points): 1.8 min on 4 vCPUs (Intel Xeon).", "r²SCAN single point with independent-particle optics (22 atoms, 72 k-points, 1 k-point for the optics, 34 empty bands): 37 s on 4 vCPUs (Intel Xeon).", "Together these used 14 vCPU-minutes."]}}